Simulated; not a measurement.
{"film": "amorphous InGaZnO₄ of low density (5.24 g/cm³)", "defect": "an oxygen vacancy", "method": "Plane-wave PAW DFT in VASP 6.6.1, with the potentials In_d, Ga_d_GW, Zn, O and H, at 450 eV, in a periodic amorphous cell of about 72 metal atoms, made self-consistent at the one k-point (¼, ¼, ¼). Each run begins with a rough one in PBEsol, which in a charged cell gives a BRMIX warning, as it starts from neutral atoms. Every run is a single point at a structure that r²SCAN relaxed in our DFT code, in a cell that a learned potential had quenched. A defect's structure is a minimum from a search about one site. It needn't be the lowest there, nor its charge the stable one. The cell has one defect for about 100 O, and a uniform background cancels any charge. Its O are matched to the perfect film's by the least movement, which also names any vacant site, and a distance from the defect is from the nearest of that site and its H. r²SCAN and LAK are meta-GGAs, and HSE06 is a screened hybrid. A shift is a core electron's binding energy, as XPS sees it, less its element's mean in the perfect cell. An initial-state shift has no hole, and is that of the depth of r²SCAN's 1s level, for the metals too. A shift with the hole comes from the cost in total energy of taking an electron from one atom's O 1s, In 3d, Ga 2p or Zn 2p shell and out of the cell, while the valence electrons relax, without spin, and the atoms and the other core electrons are held. That cost less the 1s level's depth is set against its mean over eight O, or two atoms of that metal, drawn at random from the perfect cell, and the difference is added to the initial-state shift. A defect's cell is aligned with the perfect one on the levels of the half of the atoms that lie furthest from the defect. The atoms described are any hydroxyl's O, the nearest metal to any H on metal and, where electrons are trapped, the nearby metal or pair of metals whose spheres gain most s electrons in r²SCAN. Beside an H, those must also match the metals that hold the electrons in our DFT code. If that leaves no O or no metal, the most changed one is added, which is that within 4 Å whose 1s level the defect moves most, up or down. In, Ga and Zn count as bonded to O within 2.65, 2.35 and 2.5 Å, and to H within 2.45, 2.2 and 2.25, and H to O within 1.3.", "film's_making": "The film is modelled by 8 cubic, periodic and stoichiometric cells of 168 atoms, with no surface and no hydrogen of their own. A learned potential cooled each from a melt, at 10 K/ps from 1,900 to 700 K, in a swollen box that it then released, which left it less dense, with wider voids. r²SCAN relaxed the cells to zero pressure, though a cube keeps a shear stress of about 1 GPa, and aged them: it put a vacancy (neutral, and +2) or a proton at each O, or a hydride beside each metal atom, relaxed, undid that and relaxed again, and kept any form that was over 0.04 eV lower with no O–O or metal–metal bond. A wider search can still find lower ones. A sputtered or ALD film isn't made so, and its structure may differ.", "known_errors": "An initial-state shift can have the wrong sign beside a defect: in our first 450 or so defects, r²SCAN's hole added 0.4 to 1.0 eV at a hydroxyl, and took 0.3 to 1.0 eV from a metal with trapped electrons, 0.2 ± 0.1 from a hydride's metal and 0.1 ± 0.2 from an O beside a vacancy. Beside a charged defect that was alone, with no free carriers, the shifts would be roughly 0.2 eV higher for each positive charge and lower for each negative one, which can be 100% of them, and that isn't added. The few drawn atoms leave the zero of the shifts with a hole unsure by about 0.04 eV, or 8% of a shift of 0.5 eV. In five defects' cells, a cutoff of 600 eV or four k-points moved r²SCAN's shifts by at most 0.01 eV, or 2% of their mean size. Between gases, such shifts were within about 5% of those of PySCF with all electrons, though each metal had only two or three gases. No larger cell was tried, and no second code has repeated a film.", "lab_check": "Against hydroxyls' measured O 1s shifts in eight crystalline hydroxides and oxyhydroxides, r²SCAN's were 14% (0.16 eV) off on average, mostly too small, which passes our bar of 25%. LAK's and HSE06's were 12% off. In amorphous InGaZnO₄, ZnGa₂O₄ and ZnAl₂O₄, seven separations of O 1s from a metal's line, less the same in that metal's own oxide, were 92% (0.23 eV) off in r²SCAN, which misses that bar, though the sources themselves scatter by 0.1 to 0.3 eV. The shifts of metal–metal bonds in GaSe and InSe had the right sign and were 33% too small, but are too few for a test. No shift at a vacancy or a hydride was checked.", "series": "XPS shifts: oxygen vacancies in amorphous InGaZnO₄ of low density (5.24 g/cm³)", "cell": {"name": "cell 7, site 77", "atoms_with_no_defect": "In24 Ga24 Zn24 O96", "side_Å": 13.43, "film's_density_g/cm³": 5.24}, "charge": "0", "metals_about_the_vacant_site_in_the_perfect_film": "InGaZn", "atoms_within_4_Å_of_the_defect_or_described_below,_by_their_numbers_in_this_cell,_xyz_in_Å": "the vacant site: 0.00 0.00 0.00; In 6: -0.32 1.34 -0.29; Ga 36: 1.08 -0.92 -0.02; Zn 57: -1.17 -1.86 -1.38; O 103: 1.05 -1.98 1.49; O 119: 0.58 -2.50 -0.97; O 97: 2.80 -0.31 -0.58; O 118: -0.75 2.61 1.29; O 146: 0.86 2.12 -2.01; O 83: -1.40 -0.60 -2.74; O 126: -1.92 2.04 -1.48; Zn 63: -0.87 1.31 -3.00; Zn 55: 2.76 1.63 -1.38; O 157: -2.59 -2.36 -0.26; O 94: -0.68 0.03 3.47; O 132: 2.03 0.71 2.85; Zn 50: 3.25 0.79 1.38; O 72: 2.73 2.42 0.46; In 18: 1.19 -1.10 3.35; Zn 60: -0.52 1.92 3.17; O 147: -3.56 0.63 1.09; Zn 71: 0.49 -3.70 0.75", "atoms": [{"line": "O 1s of atom 119", "is": "the most changed O within 4 Å", "neighbours_(and_how_many_O_each_metal_has)": "Zn at 1.91 Å (3 O), Ga at 1.91 Å (3 O), Zn at 1.92 Å (4 O), Zn at 2.11 Å (4 O)", "from_the_defect_Å": 2.74, "in_the_perfect_film": "Zn at 1.90 Å (4 O), Ga at 1.92 Å (4 O), Zn at 2.02 Å (4 O), Zn at 2.04 Å (4 O)", "moved_from_there_Å": 0.11, "initial-state_shift_in_r²SCAN_eV": 0.64, "of_which_the_change_from_the_perfect_film_eV": 0.53, "shift_with_the_hole_eV": {"r²SCAN": 0.39, "LAK": 0.34, "HSE06": 0.37}}, {"line": "In 3d of atom 6", "is": "a metal with a share of the trapped electrons", "neighbours": "O at 2.07, 2.12 and 2.23 Å; nearest metal Ga at 2.67 Å", "from_the_defect_Å": 1.41, "in_the_perfect_film": "O at 2.02, 2.05, 2.09 and 2.09 Å; nearest metal Zn at 2.84 Å", "moved_from_there_Å": 0.66, "s_electrons_gained_in_r²SCAN": 0.12, "initial-state_shift_in_r²SCAN_eV": 0.54, "of_which_the_change_from_the_perfect_film_eV": 0.58, "shift_with_the_hole_eV": {"r²SCAN": 0.06, "LAK": 0.07, "HSE06": 0.05}}, {"line": "Ga 2p of atom 36", "is": "a metal with a share of the trapped electrons", "neighbours": "O at 1.84, 1.91 and 1.91 Å; nearest metal In at 2.67 Å", "from_the_defect_Å": 1.42, "in_the_perfect_film": "O at 1.83, 1.83, 1.84 and 1.92 Å; nearest metal Zn at 2.71 Å", "moved_from_there_Å": 0.42, "s_electrons_gained_in_r²SCAN": 0.07, "initial-state_shift_in_r²SCAN_eV": 0.51, "of_which_the_change_from_the_perfect_film_eV": 0.68, "shift_with_the_hole_eV": {"r²SCAN": 0.04, "LAK": 0.02, "HSE06": 0.04}}], "other_atoms_within_4_Å": {"columns": "the atom (and its neighbours), its distance from the defect in Å, its initial-state shift in r²SCAN, and the change in that from the perfect film, in eV", "rows": ["Zn 57 (3 O, was 4 O) 2.60 0.82 1.10", "O 103 (InGaZn) 2.69 -0.11 0.17", "O 97 (Ga2Zn2, was Ga2Zn) 2.88 0.74 0.32", "O 118 (In3Zn) 3.00 0.19 -0.05", "O 146 (In2Zn2) 3.04 0.21 -0.13", "O 83 (GaZn2) 3.13 -0.08 0.30", "O 126 (In2Zn) 3.17 -0.21 -0.01", "Zn 63 (4 O) 3.39 0.23 0.05", "Zn 55 (4 O) 3.49 0.19 0.12", "O 157 (In2Zn) 3.51 -0.08 0.18", "O 94 (InGaZn) 3.53 -0.10 -0.03", "O 132 (In2Zn) 3.57 -0.76 0.09", "Zn 50 (4 O) 3.62 0.18 0.31", "O 72 (In2Zn2) 3.68 -0.13 0.07", "In 18 (5 O) 3.72 -0.24 -0.01", "Zn 60 (4 O) 3.74 0.18 -0.06", "O 147 (In2Ga) 3.77 -0.04 0.01", "Zn 71 (4 O) 3.81 0.40 0.18"]}, "initial-state_shifts_in_r²SCAN_of_the_cell's_95_O": {"mean_change_from_the_perfect_film_of_the_12_within_4_Å_eV": 0.12, "greatest_eV": {"here": 0.9, "at_the_same_sites_in_the_perfect_film": 0.86}, "number_over_+0.8_eV": {"here": 2, "at_the_same_sites_in_the_perfect_film": 1}}, "mean_seconds_for_one_hole_on_16_vCPUs,_with_the_last_two_starting_from_r²SCAN's_orbitals": {"the start in PBEsol": 333, "r²SCAN": 527, "LAK": 609, "HSE06": 2824}, "run_times": ["r²SCAN ground state, with core levels and field gradients, in VASP, 2 runs (167 to 168 atoms): 501 to 525 s each on 16 vCPUs (AMD EPYC).", "single points with a core hole in r²SCAN, then LAK, then HSE06, in VASP, 3 runs (167 atoms): 3,692 to 4,642 s each on 16 vCPUs (AMD EPYC).", "LAK ground state, with core levels and field gradients, in VASP (167 atoms): 801 s on 16 vCPUs (AMD EPYC).", "HSE06 ground state, with core levels and field gradients, in VASP (167 atoms): 2,324 s on 16 vCPUs (AMD EPYC)."]}